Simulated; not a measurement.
{"formula": "BaGeSi3O9", "space_group": "P-6c2", "property": "point defect", "of": {"defect": "Si on Ge's site"}, "method": {"name": "DD-RSH-CAM supercell at one k-point, with the atoms held where r²SCAN left them after a search in PBEsol, and corrected for its size", "program": "VASP 6.6.1, with our DFT code for the band gap and the permittivities, and pydefect 0.10.1 for the correction", "known_error": "This sort of defect wasn't checked systematically, but donors' levels deeper than 0.1 eV were 0.4 eV from measured ones on average, and anion vacancies' 0.2 eV."}, "notes": ["Charges from +2 to −2 were calculated, in a supercell of 84 atoms whose images lie 9.6 Å apart. There, at one mean-value k-point, away from Γ, VASP relaxed 14 defect structures with PBEsol, and then, with r²SCAN, the best at each charge that the defect held. A relaxation stops, often at its first step in the second functional, once it is predicted to gain under 4 meV more in the first or 8 meV in the second, and that gain is counted. One that runs out of steps may have up to 50 meV left. The size correction (after Kumagai and Oba) uses a static permittivity of 7.6 to 8.5 by axis.", "An electron that might trap itself beside it wasn't sought. Only the nearest neighbours are listed, so longer bonds may be left out.", "In our tests on nine oxides of Zn, Cd or main-group metals, DD-RSH-CAM's gap was always wider than the measured one, by 0.7 eV on average. So this gap may be too wide, and levels may lie nearer one edge or both than is given.", "The remaining notes are on the crystal's structure and ground state.", "The gap in r²SCAN is typically 20 to 30% too narrow, by our tests."], "caution": "Some of these results are doubtful; see the notes after them.", "values": {"host_band_gap_eV": 8.44, "stable_charges": [1, 0], "transition_levels": [{"charges": "+1/0", "above_valence_band_eV": 1.75, "below_conduction_band_eV": 6.69}]}, "structure": {"cell": {"a": 6.599, "c": 9.572}, "sites": [["Ba", "2a", 0, 0, 0], ["Ge", "2c", "1/3", "2/3", 0], ["Si", "6k", 0.4529, 0.039, 0.25], ["O", "6k", 0.4075, 0.2635, 0.25], ["O", "12l", 0.1013, 0.4281, 0.1097]], "relaxed_in": "r²SCAN", "starting_structure": "a calculated one from the Materials Cloud three-dimensional crystals database, as copied in the data set Massive Atomic Diversity"}, "ground_state": {"method": "r²SCAN", "program": "our DFT code", "energy_above_hull_meV_per_atom": 0, "magnetic_order": "none"}, "notes_on_the_results": {"notes": ["VASP then ran DD-RSH-CAM on two of the defect's structures and on the perfect cell, with the atoms held. Those are the states that were stable in r²SCAN or might become so, and the hybrid hasn't tested any other charge. The valence-band top is the perfect cell's highest level, moved by r²SCAN's step from its k-point to the true top, and the gap of 8.4 eV is DD-RSH-CAM's by our DFT code. DD-RSH-CAM's share of exact exchange falls from 100% at short range to 36% at long range, which is the inverse of the crystal's electronic permittivity, and is half way between at 0.3 Å.", "As the Fermi level rises through the gap, the defect's charge goes from +1 to 0. (+1/0) lies 1.75 eV above the valence-band top and 6.69 eV below the conduction-band bottom. No negative state was found to be stable in the gap.", "Counting from the valence-band top, the study from r²SCAN's energies, in HSE06's gap of 6.0 eV, has (+1/0) at 0.88 eV. That puts (+1/0) 5.12 eV below HSE06's conduction-band bottom. That study's energy at a charge of +1 isn't plain r²SCAN's, whose self-interaction tends to spread a carrier. The trapped hole's energy is taken from its orbital, as calculated in the same structure without that carrier.", "At a charge of 0, it has 6 O at 1.78 Å, where Ge had 6 O at 1.87 Å. At a charge of +1, with one unpaired electron and 76% of the atoms' spin on one O, it has 6 O at 1.72 to 1.90 Å, where Ge had 6 O at 1.87 Å.", "At a charge of +1, DD-RSH-CAM leaves a force of 1.6 eV/Å, net of any in the perfect cell, on an atom, so that state might gain up to some tenths of an eV by relaxing. With self-interaction taken out, the study in r²SCAN traps a hole 0.88 eV from the valence-band top, at a charge of +1. Methods can differ by half an eV or more on such a carrier, even on one structure."]}, "run_times": {"this_property": ["Our DFT code, r²SCAN DFPT permittivity and Born charges with their ground state (28 atoms, 48 k-points, further k-points of its own for the field's response): 97 s on 4 vCPUs (Intel Xeon Platinum 8488C).", "Our DFT code, RPA@r²SCAN dielectric matrix at one q-point with its ground state (28 atoms, 4 k-points, 1,506 empty bands, 150 eV screening cutoff): 44 s on 16 vCPUs (AMD EPYC).", "Our DFT code, DD-RSH-CAM single point (28 atoms, 18 k-points): 53 s on 16 vCPUs (AMD EPYC).", "Our DFT code, DD-RSH-CAM's screened stand-in single point with band energies (28 atoms, 18 k-points, bands at 1 k-point): 70 s on 16 vCPUs (AMD EPYC).", "Our DFT code, r²SCAN single point (28 atoms, 48 k-points): 13 s on 4 vCPUs (AMD EPYC).", "Our DFT code, HSE06 single point with band energies (28 atoms, 18 k-points, bands at 1 k-point): 77 s on 16 vCPUs (AMD EPYC).", "Our DFT code, r²SCAN single point with band energies (28 atoms, 75 k-points, bands at 4 k-points): 19 s on 4 vCPUs (AMD EPYC).", "Our DFT code, r²SCAN DFPT Γ-point phonons, permittivity and Born charges with their ground state (28 atoms, 48 k-points, further k-points of its own for the field's response): 85 s on 16 vCPUs (AMD EPYC).", "pydefect, finite-size charge corrections, 15 runs: 2 to 4 s each on 4 vCPUs, summing to 41 s.", "Its runs, timed or not, include those on the perfect crystal, and the semilocal search for the defect's structures."]}}